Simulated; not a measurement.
{"formula": "C4H12N4O7Zn", "space_group": "P-1", "property": "electric field gradients and quadrupole couplings", "method": {"name": "r²SCAN+rVV10", "program": "dft", "known_error": "In our tests on 74 crystals, 83 quadrupole couplings of various elements lay typically 10% from the measured ones, and within 25% four times in five, though small ones can be far off."}, "notes": ["The gradients are for atoms at rest. Vzz is the tensor's principal value of largest size. A coupling is the size of eQVzz/h, for the isotope's tabulated quadrupole moment Q (Stone, IAEA, INDC(NDS)-0833, 2021). A site's number counts its element's sites in the structure's order.", "Our tests had no ²H, and no ¹⁴N in a molecule. Where water or a CH₃, NH₃ or NH₄ group turns, a measured coupling is an average, and can be far smaller.", "The remaining notes are on the crystal's structure and ground state.", "In a crystal of molecules, the gap in r²SCAN+rVV10 was typically 35 to 45% narrower than by G₀W₀ in our tests."], "caution": "Some of these results are doubtful; see the notes after them.", "structure": {"cell": {"a": 7.812, "b": 7.859, "c": 9.401, "alpha": 105.22, "beta": 101.84, "gamma": 115.42}, "sites": [["Zn", "2i", 0.0954, 0.2417, 0.3764], ["C", "2i", 0.0366, 0.3, 0.0623], ["C", "2i", 0.2577, 0.4243, 0.1687], ["C", "2i", 0.269, 0.9556, 0.9298], ["C", "2i", 0.3226, 0.0708, 0.8254], ["O", "2i", 0.0557, 0.8678, 0.8928], ["O", "2i", 0.1027, 0.4902, 0.6354], ["O", "2i", 0.1373, -0.0068, 0.3387], ["O", "2i", 0.2671, 0.3277, 0.6138], ["O", "2i", 0.2977, 0.5076, 0.8473], ["O", "2i", 0.3387, 0.8727, 0.3274], ["O", "2i", 0.4437, 0.1855, 0.3472], ["N", "2i", 0.201, 0.9281, 0.6573], ["N", "2i", 0.2222, 0.4452, 0.7026], ["N", "2i", 0.2725, 0.4833, 0.3358], ["N", "2i", 0.3107, 0.0177, 0.338], ["H", "2i", 0.0202, 0.2441, 0.9379], ["H", "2i", 0.0368, 0.6085, 0.9197], ["H", "2i", 0.2143, 1.0113, 0.5893], ["H", "2i", 0.2289, 0.5893, 0.3609], ["H", "2i", 0.2607, 0.8386, 0.6232], ["H", "2i", 0.2877, 0.1934, 0.8502], ["H", "2i", 0.3041, 0.8324, 0.9056], ["H", "2i", 0.3377, 0.5587, 0.1437], ["H", "2i", 0.3304, 0.3334, 0.1494], ["H", "2i", 0.3526, 0.0595, 0.0551], ["H", "2i", 0.4213, 0.5564, 0.407], ["H", "2i", 0.4849, 0.1397, 0.8471]], "relaxed_in": "r²SCAN+rVV10", "starting_structure": "a measured one from the Crystallography Open Database"}, "values": {"sites": {"Zn": {"Vzz_1e21_V_per_m2": -9.22, "asymmetry": 0.6, "isotope": "67Zn", "quadrupole_coupling_size_MHz": 27.2, "highest_NQR_line_MHz": 7.68}, "C1": {"Vzz_1e21_V_per_m2": 4.31, "asymmetry": 0.16}, "C2": {"Vzz_1e21_V_per_m2": 3.09, "asymmetry": 0.24}, "C3": {"Vzz_1e21_V_per_m2": 4.15, "asymmetry": 0.13}, "C4": {"Vzz_1e21_V_per_m2": 3.11, "asymmetry": 0.29}, "O1": {"Vzz_1e21_V_per_m2": -18.0, "asymmetry": 0.9, "isotope": "17O", "quadrupole_coupling_size_MHz": 11.2, "highest_NQR_line_MHz": 3.0}, "O2": {"Vzz_1e21_V_per_m2": 21.0, "asymmetry": 0.87, "isotope": "17O", "quadrupole_coupling_size_MHz": 13.0, "highest_NQR_line_MHz": 3.52}, "O3": {"Vzz_1e21_V_per_m2": 22.3, "asymmetry": 0.5, "isotope": "17O", "quadrupole_coupling_size_MHz": 13.8, "highest_NQR_line_MHz": 3.96}, "O4": {"Vzz_1e21_V_per_m2": 22.2, "asymmetry": 0.46, "isotope": "17O", "quadrupole_coupling_size_MHz": 13.7, "highest_NQR_line_MHz": 3.97}, "O5": {"Vzz_1e21_V_per_m2": -21.2, "asymmetry": 0.94, "isotope": "17O", "quadrupole_coupling_size_MHz": 13.1, "highest_NQR_line_MHz": 3.5}, "O6": {"Vzz_1e21_V_per_m2": -21.0, "asymmetry": 0.98, "isotope": "17O", "quadrupole_coupling_size_MHz": 13.0, "highest_NQR_line_MHz": 3.45}, "O7": {"Vzz_1e21_V_per_m2": 21.2, "asymmetry": 0.9, "isotope": "17O", "quadrupole_coupling_size_MHz": 13.1, "highest_NQR_line_MHz": 3.54}, "N1": {"Vzz_1e21_V_per_m2": -5.75, "asymmetry": 0.4, "Vzz_axis": "at 66° to the line to its nearest atom, an H", "isotope": "14N", "quadrupole_coupling_size_MHz": 2.84, "highest_NQR_line_MHz": 2.41}, "N2": {"Vzz_1e21_V_per_m2": 0.69, "asymmetry": 0.06, "Vzz_axis": "towards a neighbouring O", "isotope": "14N", "quadrupole_coupling_size_MHz": 0.342, "highest_NQR_line_MHz": 0.262}, "N3": {"Vzz_1e21_V_per_m2": -5.52, "asymmetry": 0.4, "Vzz_axis": "at 64° to the line to its nearest atom, an H", "isotope": "14N", "quadrupole_coupling_size_MHz": 2.73, "highest_NQR_line_MHz": 2.32}, "N4": {"Vzz_1e21_V_per_m2": 0.73, "asymmetry": 0.25, "Vzz_axis": "towards a neighbouring O", "isotope": "14N", "quadrupole_coupling_size_MHz": 0.361, "highest_NQR_line_MHz": 0.293}, "H1": {"Vzz_1e21_V_per_m2": 2.62, "asymmetry": 0.06, "isotope": "2H", "quadrupole_coupling_size_MHz": 0.181, "highest_NQR_line_MHz": 0.138}, "H2": {"Vzz_1e21_V_per_m2": 2.55, "asymmetry": 0.08, "isotope": "2H", "quadrupole_coupling_size_MHz": 0.177, "highest_NQR_line_MHz": 0.136}, "H3": {"Vzz_1e21_V_per_m2": 3.43, "asymmetry": 0.07, "isotope": "2H", "quadrupole_coupling_size_MHz": 0.237, "highest_NQR_line_MHz": 0.182}, "H4": {"Vzz_1e21_V_per_m2": 3.34, "asymmetry": 0.1, "isotope": "2H", "quadrupole_coupling_size_MHz": 0.231, "highest_NQR_line_MHz": 0.179}, "H5": {"Vzz_1e21_V_per_m2": 3.37, "asymmetry": 0.1, "isotope": "2H", "quadrupole_coupling_size_MHz": 0.233, "highest_NQR_line_MHz": 0.181}, "H6": {"Vzz_1e21_V_per_m2": 2.66, "asymmetry": 0.07, "isotope": "2H", "quadrupole_coupling_size_MHz": 0.184, "highest_NQR_line_MHz": 0.141}, "H7": {"Vzz_1e21_V_per_m2": 2.54, "asymmetry": 0.08, "isotope": "2H", "quadrupole_coupling_size_MHz": 0.175, "highest_NQR_line_MHz": 0.135}, "H8": {"Vzz_1e21_V_per_m2": 2.76, "asymmetry": 0.05, "isotope": "2H", "quadrupole_coupling_size_MHz": 0.191, "highest_NQR_line_MHz": 0.146}, "H9": {"Vzz_1e21_V_per_m2": 2.75, "asymmetry": 0.07, "isotope": "2H", "quadrupole_coupling_size_MHz": 0.19, "highest_NQR_line_MHz": 0.145}, "H10": {"Vzz_1e21_V_per_m2": 2.6, "asymmetry": 0.07, "isotope": "2H", "quadrupole_coupling_size_MHz": 0.18, "highest_NQR_line_MHz": 0.138}, "H11": {"Vzz_1e21_V_per_m2": 3.45, "asymmetry": 0.06, "isotope": "2H", "quadrupole_coupling_size_MHz": 0.239, "highest_NQR_line_MHz": 0.183}, "H12": {"Vzz_1e21_V_per_m2": 2.71, "asymmetry": 0.03, "isotope": "2H", "quadrupole_coupling_size_MHz": 0.188, "highest_NQR_line_MHz": 0.142}}}, "ground_state": {"method": "r²SCAN+rVV10", "program": "dft", "energy_above_hull_meV_per_atom": 434, "magnetic_order": "none"}, "notes_on_the_results": {"notes": ["By Löwdin's projections, N1's p orbital along the axis of Vzz holds 1.68 electrons, and the two across it 1.29 each on average; N3's p orbital along the axis of Vzz holds 1.67 electrons, and the two across it 1.30 each on average; N4's p orbital along the axis of Vzz holds 0.98 electrons, and the two across it 1.07 each on average. These counts move charge from anions to cations, so they compare only between sites with like neighbours, and to about 0.03 electron. In our tests such counts followed large changes of a gradient, but not always those of about 10%.", "Where the asymmetry is near 1, Vzz's sign and axis say little.", "The remaining notes are on the crystal's structure and ground state.", "Its volume ends 7% smaller than in the measured structure from which it began. The calculation leaves out thermal and zero-point expansion."]}, "run_times": {"this_property": ["r²SCAN+rVV10 single point with electric field gradients (56 atoms, 100 k-points): 26 s on 16 vCPUs (AMD EPYC).", "r²SCAN+rVV10 single point (56 atoms, 100 k-points): 25 s on 16 vCPUs (AMD EPYC).", "Together these used 14 vCPU-minutes."]}}